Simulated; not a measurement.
{"formula": "CrMn2Ru", "space_group": "Fm-3m", "property": "orbital make-up of the electronic states", "method": {"name": "r²SCAN, with Löwdin's projections of the states", "program": "our DFT code", "known_error": "In our tests on 61 crystals, our DFT code and VASP agreed within 0.05 eV on a centre and 1 point on a share nine times in ten, but another choice of orbitals often changes a share by 10 to 60% of itself, and typically moves a centre by 0.1 eV, or by 0.3 for an early metal's d and 0.7 for a metal's p."}, "notes": ["Our DFT code projects the states on free atoms' orbitals, made orthogonal by Löwdin's method, and our own script averages over energy, so counts and shares are approximate.", "A shell's centre is the mean energy of the middle 80% of its filled states, over all its element's atoms, and its marks are the means around their 10% and 90% points. Its count includes its share of the bonds, so a formally empty shell has one too.", "Energies are from the Fermi level, and states are counted down to −12 eV, or −17 for Cr 3d. A shell may have gaps between its marks, so its centre is a mean and needn't be a level. Weight in a distant band can pull a mark far out, and the centre too.", "Densities of states are of both spins, and are converged to about 5%, except beside narrow peaks and in dips. Those at the Fermi level are averaged over about 0.1 eV, so beside a steep edge they take in its tail.", "The rest of the states lies in shells that aren't named, such as most elements' outer s, or in no orbital, as between the atoms. Most metals' empty p shells aren't projected on, so their neighbours' counts and shares take in part of that weight.", "The remaining notes are on the crystal's structure and ground state.", "r²SCAN can give a metal moments that are too large, or that the real one lacks, and can choose the wrong order.", "r²SCAN's large moments on Mn made several metals' volumes over 5% too large in our tests."], "structure": {"cell": {"a": 6.037}, "sites": [["Cr", "4a", 0, 0, 0], ["Mn", "8c", 0.25, 0.25, 0.25], ["Ru", "4b", 0.5, 0.5, 0.5]], "relaxed_in": "r²SCAN", "starting_structure": "a calculated one from the Alexandria database"}, "values": {"filled_shells": {"Cr 3d": {"electrons_per_atom": 4.9, "centre_eV": -2.5, "lower_mark_eV": -4.0, "upper_mark_eV": -1.1}, "Mn 3d": {"electrons_per_atom": 5.6, "centre_eV": -2.74, "lower_mark_eV": -4.3, "upper_mark_eV": -0.9}, "Ru 4d": {"electrons_per_atom": 7.6, "centre_eV": -2.28, "lower_mark_eV": -4.4, "upper_mark_eV": -0.5}}, "states_at_the_fermi_level_per_eV_per_atom": 0.36, "mean_states_per_eV_per_atom_in_ranges_from_the_fermi_level": {"−1.5 to 0 eV": 1.09, "−0.3 to 0 eV": 0.58, "0 to 0.3 eV": 0.34, "0 to 1.5 eV": 0.63}, "shares_at_the_fermi_level_percent": {"Ru 4d": 36, "Mn 3d": 24, "Cr 3d": 16, "the rest": 25}, "states_at_the_fermi_level_per_eV_per_atom_of_its_element": {"Cr 3d": 0.23, "Mn 3d": 0.17, "Ru 4d": 0.51}}, "ground_state": {"method": "r²SCAN", "program": "our DFT code", "energy_above_hull_meV_per_atom": 0, "magnetic_order": "ferrimagnetic"}, "notes_on_the_results": {"notes": ["Within 1.5 eV of the Fermi level the density of states, per eV and atom and averaged over about 0.1 eV, is highest (1.58) at −0.95 eV. Within 1.5 eV of the Fermi level it is lowest (0.19) at +0.35 eV."]}, "run_times": {"this_property": ["Our DFT code, r²SCAN single point with density of states (4 atoms, 10×10×10 k-mesh, 19×19×19 k-mesh for the density of states, spin-polarised): 40 s on 4 vCPUs (Intel Xeon)."]}}